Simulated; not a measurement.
{"formula": "Ca2Rh6B", "space_group": "Fm-3m", "property": "Bader charges", "method": {"name": "r²SCAN, with Bader's analysis of the density", "program": "our DFT code", "known_error": "In our tests on over 100 crystals, our DFT code's and VASP's mean charges of an element differed by 0.01 e in the median, and by about 0.3 e at most, in perchlorates, where our DFT code's match a calculation with all the electrons."}, "notes": ["A Bader charge is not an oxidation state: in a salt it's usually smaller, and in an alloy it also counts how the atoms share the space.", "Our own script averages the atoms' charges, and gives any maximum of the density on a bond between two like atoms of a non-metal or metalloid to those atoms.", "Electrons between the atoms, as in an electride, count as an atom's unless the density has a maximum there."], "values": {"mean_charges_e": {"Ca": 1.3, "Rh": -0.45, "B": 0.08}, "mean_basin_volumes_Å3": {"Ca": 10.9, "Rh": 17.8, "B": 6.4}}, "structure": {"cell": {"a": 8.137}, "sites": [["Ca", "8c", 0.25, 0.25, 0.25], ["Rh", "24e", 0.2588, 0, 0], ["B", "4a", 0, 0, 0]], "relaxed_in": "r²SCAN", "starting_structure": "a calculated one from the Alexandria database"}, "ground_state": {"method": "r²SCAN", "program": "our DFT code", "energy_above_hull_meV_per_atom": 87, "magnetic_order": "none"}, "run_times": {"this_property": ["Our DFT code, r²SCAN single point with Bader charges (9 atoms, 9×9×9 k-mesh): 13 s on 4 vCPUs (Intel Xeon)."]}}